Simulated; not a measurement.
{"formula": "Zr3Ti2Cu3", "space_group": "Immm", "property": "Bader charges", "method": {"name": "r²SCAN, with Bader's analysis of the density", "program": "our DFT code", "known_error": "In our tests on over 100 crystals, our DFT code's and VASP's mean charges of an element differed by 0.01 e in the median, and by about 0.3 e at most, in perchlorates, where our DFT code's match a calculation with all the electrons."}, "notes": ["Sites are numbered by element in the order of the structure's list, and are given only where an element's atoms differ by 0.05 e or more.", "A Bader charge is not an oxidation state: in a salt it's usually smaller, and in an alloy it also counts how the atoms share the space.", "Our own script averages the atoms' charges, and gives any maximum of the density on a bond between two like atoms of a non-metal or metalloid to those atoms.", "Electrons between the atoms, as in an electride, count as an atom's unless the density has a maximum there.", "The remaining notes are on the crystal's structure and ground state.", "r²SCAN can give a metal moments that are too large, or that the real one lacks, and can choose the wrong order."], "structure": {"cell": {"a": 3.23, "b": 4.552, "c": 18.857}, "sites": [["Zr", "2a", 0, 0, 0], ["Zr", "4j", 0.5, 0, 0.3768], ["Ti", "4i", 0, 0, 0.2413], ["Cu", "2c", 0.5, 0.5, 0], ["Cu", "4j", 0.5, 0, 0.1318]], "relaxed_in": "r²SCAN", "starting_structure": "a calculated one from the Alexandria database"}, "values": {"mean_charges_e": {"Zr": 0.99, "Ti": 0.55, "Cu": -1.36}, "charges_of_unlike_sites_e": {"Zr1": 1.17, "Zr2": 0.9, "Cu1": -1.28, "Cu2": -1.4}, "mean_basin_volumes_Å3": {"Zr": 17.1, "Ti": 14.6, "Cu": 19.4}}, "ground_state": {"method": "r²SCAN", "program": "our DFT code", "energy_above_hull_meV_per_atom": 65, "magnetic_order": "ferrimagnetic"}, "run_times": {"this_property": ["Our DFT code, r²SCAN single point with Bader charges (8 atoms, 784 k-points, spin-polarised): 40 s on 16 vCPUs (AMD EPYC)."]}}